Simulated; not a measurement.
{"material": "amorphous SiO₂/largely crystalline HfO₂ with an oxide layer of 75% Ga and 25% Sm", "family": "dipole layers between amorphous silica and largely crystalline hafnia", "design": {"dopant": "Ga", "codopant": "Sm", "share": 25}, "added_cations_1e14_per_cm2": {"Ga": 5.44, "Sm": 1.81}, "method": "Learned potentials made this structure. NEP89 quenched the two films, and PET-MAD relaxed them, and then, with every mass set to 25 u, melted the middle of the stack at 5000 K, held it at 3200 K for 4.5 ps, cooled it to 1400 K in 9 ps and then to 100 K, and relaxed it. r²SCAN in our DFT code at 500 eV (PAW, Γ point, dipole correction) then relaxed it for up to 12 steps, towards 0.12 eV/Å. Atoms tagged 0 stayed where the potentials put them, and those tagged 2 moved as one body. The undoped stacks' and crystalline oxides' values were calculated beforehand in our DFT code, with the same PAW files. A threshold shift is the vacuum step of a blank, which is the same stack with a layer of HfO₂, less this stack's. The learned potential is poor for open 4f shells, so it melted Y in place of Sm, and only the DFT relaxation tells the two apart. There Sm is trivalent, with its 4f electrons held in the core, so their levels are left out of the gap.", "check_against_measurements": "This method missed its check: for six elements, differences between mean shifts were 0.32 V off, where 0.25 was allowed and predicting no change gives 0.44. That supports a large change's direction, and not its size. The other quantities are unchecked. No measured shift was compared for Ga. No measured shift was compared for Sm.", "limits": "There is no silicon channel, gate metal or fixed charge, and the layer was put at the interface by hand. The potentials have no explicit long-range electrostatics. PET-MAD's energies favour large dipoles more than r²SCAN's do, so it probably exaggerates differences between layers. The slab's free faces can set its gap. The melt's height is fixed by an assumed volume for each oxide, which the added thickness mostly repeats.", "note": "This is one small glass. Its step scatters from glass to glass by 0.6 to 1.2 V, depending on the layer, so only the mean of many is a prediction. A state's shares are as our DFT code divides it among the atoms, and another division would give other shares.", "caution": "Some of these results are doubtful; see the notes after them.", "zero_of_the_shifts": "The blank only adds HfO₂ to HfO₂, which should shift nothing, yet its vacuum step lies 0.26 ± 0.05 V from that of the stack with no layer, for an unknown cause. So the zero of these shifts is unsure by about that much, and those from the blank were mostly more negative than the measured ones. This layer's mean shift is negative from the blank and positive from the stack with no layer, so the calculation doesn't show which way it moves a threshold.", "threshold_shift_of_all_cells_V": {"mean": -0.118, "standard_error": 0.086, "cells": 127, "mean_from_the_stack_with_no_layer": 0.145}, "r2SCAN": {"vacuum_step_hafnia_less_silica_eV": -1.454, "slab_gap_eV": 3.336, "highest_filled_state_shares": {"Si": 0.04, "O": 0.94, "Hf": 0.0, "Ga": 0.0, "Sm": 0.02}, "lowest_empty_state_shares": {"Si": 0.02, "O": 0.57, "Hf": 0.14, "Ga": 0.25, "Sm": 0.01}, "threshold_shift_V": -0.072, "largest_force_left_eV_per_angstrom": 0.049, "dopants": {"Ga": {"effective_coordination_number": 4.0, "oxygen_bond_angstrom": 1.866, "share_of_its_oxygens_on_Si": 0.47, "share_of_its_oxygens_on_Hf": 0.47}, "Sm": {"effective_coordination_number": 5.1, "oxygen_bond_angstrom": 2.298, "share_of_its_oxygens_on_Si": 0.64, "share_of_its_oxygens_on_Hf": 0.36}}, "Si_O_Si_bridges": 41, "oxygens_on_one_Si": 15, "O_O_bonds": 0}, "structure_from_the_learned_potentials": {"cell_angstrom": [10.5, 10.5, 29.0], "elements": "Si Si O O Si O Si O Si Si O O O O O O Si O O Si O O Si O O O O O Si O O O O Si O O Si Si O O Si O Si Si O O Si Si O O O O O O Si O O O O O O O Si O O Si O Si Si O O Si O O O Hf Hf O Hf Hf O Hf Hf O O O O O O Hf O O O O O O O O O Hf Hf O O O Hf Hf O O O Hf O O O O Hf O Hf O O Hf Hf O Hf Hf Hf Hf O O O O O Hf O Hf O O O O O Hf O O O Hf O O Ga Ga O O O O Sm O Ga O Ga O O Sm Ga O O Ga", "tags": "10101111000111100010000110110000000110011110001110101001110001100001000111221222111212212211122122212112111212222121112212112121112222112121112211111111111111111111", "positions_angstrom": [[0.879, 4.117, 11.884], [3.743, 7.962, 6.346], [0.736, 5.703, 11.929], [6.683, 7.696, 8.241], [2.392, 6.356, 15.708], [1.248, 7.862, 9.658], [5.65, 9.805, 12.411], [2.695, 5.606, 9.401], [7.82, 4.75, 7.399], [2.595, 2.684, 7.676], [5.491, 1.182, 6.513], [0.865, 1.033, 10.868], [6.525, 5.752, 13.164], [4.16, 6.075, 12.257], [5.916, 10.048, 10.802], [7.615, 5.301, 8.918], [2.109, 6.927, 8.656], [10.08, 1.79, 8.512], [6.211, 6.704, 10.674], [6.416, 6.373, 9.126], [4.412, 10.348, 8.475], [3.906, 3.559, 7.995], [4.159, 0.345, 6.938], [9.859, 7.761, 13.045], [5.801, 8.21, 12.739], [9.396, 4.462, 7.236], [4.511, 3.719, 13.421], [4.134, 1.409, 10.631], [6.806, 7.455, 6.63], [1.114, 6.364, 7.524], [6.284, 1.548, 9.009], [2.072, 2.208, 9.112], [2.573, 7.153, 5.494], [4.028, 4.717, 9.116], [5.128, 5.672, 8.463], [0.206, 3.49, 10.537], [10.137, 8.148, 9.762], [6.64, 1.864, 7.444], [7.368, 5.939, 6.374], [2.475, 3.769, 11.978], [10.361, 0.05, 11.755], [0.363, 3.296, 13.212], [9.789, 6.474, 12.086], [9.496, 8.738, 6.702], [3.752, 9.564, 6.046], [1.523, 3.654, 7.002], [3.986, 4.462, 12.075], [0.596, 2.148, 9.704], [4.556, 4.179, 10.569], [0.493, 5.216, 5.306], [8.037, 3.461, 14.168], [6.892, 3.44, 7.166], [9.183, 0.965, 12.334], [9.544, 8.254, 8.263], [1.056, 6.641, 5.932], [8.879, 5.331, 12.751], [9.41, 6.953, 10.577], [9.888, 9.481, 10.651], [3.296, 7.754, 7.911], [2.926, 1.389, 6.785], [8.011, 1.134, 7.046], [0.995, 10.13, 12.861], [7.769, 5.111, 14.014], [10.473, 7.84, 5.749], [5.292, 7.533, 6.014], [9.605, 1.288, 7.018], [10.063, 10.273, 6.636], [5.176, 0.59, 9.759], [0.107, 3.94, 6.298], [7.954, 8.522, 6.159], [10.096, 2.412, 5.91], [5.682, 6.714, 12.2], [2.158, 9.659, 16.085], [7.544, 6.693, 19.125], [1.773, 3.963, 21.877], [8.493, 0.462, 23.259], [6.781, 2.308, 17.908], [4.492, 7.468, 21.683], [3.246, 0.464, 23.268], [5.907, 2.214, 22.158], [1.956, 6.797, 17.291], [1.975, 8.893, 17.984], [4.855, 3.906, 15.448], [9.744, 3.966, 21.672], [0.437, 1.975, 20.041], [9.743, 0.465, 21.676], [4.542, 2.218, 23.634], [5.636, 9.333, 20.024], [4.492, 0.468, 21.68], [0.66, 5.714, 22.158], [0.463, 3.57, 17.332], [2.92, 4.794, 15.641], [6.091, 7.193, 17.187], [9.741, 7.466, 21.673], [1.772, 7.466, 21.878], [5.723, 2.294, 19.881], [9.79, 2.217, 23.632], [7.35, 9.215, 23.682], [7.35, 5.71, 23.687], [3.654, 0.675, 16.248], [5.907, 9.214, 22.16], [0.952, 6.366, 14.999], [2.791, 2.375, 16.803], [2.1, 2.215, 23.694], [9.365, 7.453, 19.586], [9.56, 0.451, 19.567], [5.133, 3.757, 17.623], [2.101, 9.215, 23.693], [0.695, 8.825, 19.524], [3.245, 7.465, 23.27], [7.022, 0.464, 21.867], [4.492, 3.972, 21.683], [1.772, 0.465, 21.88], [0.07, 0.542, 17.755], [0.66, 2.214, 22.162], [3.231, 2.164, 19.848], [7.715, 5.822, 17.113], [5.198, 5.706, 19.941], [9.792, 9.211, 23.633], [8.496, 7.461, 23.259], [1.682, 2.243, 18.544], [7.349, 2.212, 23.681], [4.498, 0.562, 19.564], [5.641, 7.493, 19.213], [0.659, 9.214, 22.161], [0.812, 5.339, 18.198], [7.022, 3.964, 21.868], [3.946, 8.308, 18.114], [7.658, 0.915, 16.342], [9.647, 6.541, 17.675], [7.019, 7.462, 21.875], [3.245, 3.964, 23.269], [9.791, 5.712, 23.63], [8.495, 3.962, 23.257], [5.214, 0.879, 17.755], [8.114, 1.554, 19.076], [4.542, 5.715, 23.644], [10.055, 9.236, 15.495], [2.099, 5.715, 23.689], [4.324, 3.915, 19.503], [0.33, 5.918, 19.984], [8.59, 9.23, 19.466], [4.544, 9.217, 23.639], [5.905, 5.712, 22.166], [4.181, 10.234, 12.882], [2.768, 0.219, 18.387], [9.403, 0.352, 16.326], [6.39, 0.491, 15.031], [8.545, 6.198, 15.172], [3.631, 7.244, 15.245], [6.759, 0.081, 13.348], [10.229, 1.403, 15.008], [2.862, 1.185, 12.254], [5.119, 9.756, 15.678], [9.951, 7.45, 14.821], [6.523, 4.938, 15.469], [1.033, 10.344, 14.684], [2.417, 1.258, 14.568], [7.844, 3.992, 17.671], [1.329, 3.125, 15.316], [9.263, 2.314, 13.523], [5.212, 1.93, 15.405], [2.427, 4.302, 18.886], [4.771, 8.108, 16.318]]}, "structure_after_r2SCAN": {"cell_angstrom": [10.5, 10.5, 29.0], "elements": "Si Si O O Si O Si O Si Si O O O O O O Si O O Si O O Si O O O O O Si O O O O Si O O Si Si O O Si O Si Si O O Si Si O O O O O O Si O O O O O O O Si O O Si O Si Si O O Si O O O Hf Hf O Hf Hf O Hf Hf O O O O O O Hf O O O O O O O O O Hf Hf O O O Hf Hf O O O Hf O O O O Hf O Hf O O Hf Hf O Hf Hf Hf Hf O O O O O Hf O Hf O O O O O Hf O O O Hf O O Ga Ga O O O O Sm O Ga O Ga O O Sm Ga O O Ga", "tags": "10101111000111100010000110110000000110011110001110101001110001100001000111221222111212212211122122212112111212222121112212112121112222112121112211111111111111111111", "positions_angstrom": [[0.73, 4.137, 11.798], [3.743, 7.962, 6.346], [0.57, 5.71, 11.947], [6.683, 7.696, 8.241], [2.133, 6.32, 15.634], [1.23, 7.828, 9.675], [5.593, 9.773, 12.391], [2.694, 5.604, 9.394], [7.82, 4.75, 7.399], [2.595, 2.684, 7.676], [5.491, 1.182, 6.513], [0.772, 1.068, 10.844], [6.317, 5.675, 13.117], [4.014, 6.094, 12.186], [5.883, 10.019, 10.791], [7.615, 5.301, 8.918], [2.109, 6.927, 8.656], [10.08, 1.79, 8.512], [6.159, 6.702, 10.666], [6.416, 6.373, 9.126], [4.412, 10.348, 8.475], [3.906, 3.559, 7.995], [4.159, 0.345, 6.938], [9.642, 7.727, 13.029], [5.7, 8.177, 12.729], [9.396, 4.462, 7.236], [4.29, 3.679, 13.369], [4.163, 1.435, 10.607], [6.806, 7.455, 6.63], [1.114, 6.364, 7.524], [6.284, 1.548, 9.009], [2.072, 2.208, 9.112], [2.573, 7.153, 5.494], [4.028, 4.717, 9.116], [5.128, 5.672, 8.463], [0.144, 3.557, 10.402], [10.117, 8.114, 9.748], [6.64, 1.864, 7.444], [7.368, 5.939, 6.374], [2.327, 3.83, 11.896], [10.242, 0.053, 11.664], [0.156, 3.231, 13.038], [9.609, 6.456, 12.053], [9.496, 8.738, 6.702], [3.752, 9.564, 6.046], [1.523, 3.654, 7.002], [3.847, 4.48, 12.03], [0.582, 2.179, 9.675], [4.506, 4.162, 10.574], [0.493, 5.216, 5.306], [7.869, 3.404, 14.071], [6.892, 3.44, 7.166], [9.01, 0.943, 12.156], [9.544, 8.254, 8.263], [1.056, 6.641, 5.932], [8.672, 5.304, 12.661], [9.323, 6.945, 10.533], [9.836, 9.471, 10.569], [3.296, 7.754, 7.911], [2.926, 1.389, 6.785], [8.011, 1.134, 7.046], [0.814, 10.082, 12.794], [7.575, 5.037, 13.93], [10.473, 7.84, 5.749], [5.292, 7.533, 6.014], [9.605, 1.288, 7.018], [10.063, 10.273, 6.636], [5.184, 0.585, 9.749], [0.107, 3.94, 6.298], [7.954, 8.522, 6.159], [10.096, 2.412, 5.91], [5.55, 6.698, 12.158], [1.899, 9.594, 15.997], [7.246, 6.606, 19.009], [1.439, 3.886, 21.735], [8.159, 0.384, 23.117], [6.567, 2.235, 17.867], [4.158, 7.39, 21.542], [2.912, 0.387, 23.127], [5.573, 2.136, 22.017], [1.673, 6.78, 17.2], [1.676, 8.862, 17.884], [4.624, 3.828, 15.415], [9.41, 3.889, 21.531], [0.165, 1.891, 19.914], [9.409, 0.388, 21.535], [4.208, 2.14, 23.493], [5.34, 9.259, 19.892], [4.158, 0.39, 21.539], [0.326, 5.637, 22.017], [0.173, 3.521, 17.252], [2.743, 4.795, 15.618], [5.774, 7.078, 17.07], [9.407, 7.388, 21.532], [1.438, 7.389, 21.737], [5.453, 2.227, 19.78], [9.456, 2.139, 23.491], [7.016, 9.138, 23.541], [7.016, 5.632, 23.546], [3.399, 0.622, 16.168], [5.573, 9.137, 22.019], [0.67, 6.193, 14.961], [2.57, 2.346, 16.727], [1.766, 2.137, 23.552], [9.044, 7.392, 19.442], [9.327, 0.336, 19.428], [4.904, 3.69, 17.531], [1.767, 9.137, 23.552], [0.389, 8.853, 19.46], [2.911, 7.387, 23.129], [6.688, 0.386, 21.725], [4.158, 3.894, 21.541], [1.438, 0.387, 21.739], [-0.155, 0.504, 17.619], [0.326, 2.136, 22.02], [2.961, 2.105, 19.713], [7.431, 5.73, 17.019], [4.914, 5.634, 19.818], [9.458, 9.133, 23.491], [8.162, 7.383, 23.118], [1.406, 2.202, 18.43], [7.015, 2.134, 23.54], [4.231, 0.498, 19.434], [5.34, 7.421, 19.092], [0.325, 9.136, 22.02], [0.535, 5.296, 18.089], [6.688, 3.887, 21.727], [3.652, 8.25, 18.005], [7.417, 0.864, 16.303], [9.368, 6.497, 17.553], [6.685, 7.385, 21.733], [2.911, 3.886, 23.128], [9.457, 5.634, 23.488], [8.161, 3.884, 23.116], [4.977, 0.847, 17.651], [7.883, 1.481, 19.035], [4.208, 5.638, 23.503], [9.82, 9.152, 15.456], [1.765, 5.637, 23.548], [4.037, 3.849, 19.382], [0.036, 5.864, 19.857], [8.286, 9.156, 19.177], [4.21, 9.139, 23.498], [5.571, 5.634, 22.024], [4.132, 10.226, 12.862], [2.522, 0.15, 18.27], [9.149, 0.286, 16.212], [6.148, 0.425, 14.999], [8.311, 6.102, 15.102], [3.295, 7.271, 15.113], [6.697, 0.016, 13.362], [9.966, 1.317, 14.872], [2.787, 1.234, 12.218], [4.874, 9.698, 15.623], [9.702, 7.367, 14.793], [6.303, 4.822, 15.393], [0.79, 10.289, 14.598], [2.174, 1.201, 14.525], [7.614, 3.925, 17.62], [1.066, 3.158, 15.2], [9.048, 2.244, 13.378], [4.956, 1.855, 15.284], [2.154, 4.267, 18.772], [4.48, 8.046, 16.212]]}, "notes_on_the_results": {"known_limit": "Where our DFT code holds a lanthanide's 4f shell in the core, it uses pslibrary's PAW files with an added f projector. That projector was set by agreement with VASP, so a repeat in VASP isn't wholly independent. "}, "run_times": ["melt and quench of 2 cells with the learned potential PET-MAD, 64 runs (164 atoms): 2,119 to 5,181 s each on 4 vCPUs (AMD EPYC, Intel Xeon).", "r²SCAN relaxation in our DFT code, 128 runs (164 atoms): 123 to 855 s each on 16 vCPUs (AMD EPYC, Intel Xeon).", "HSE06 single point in our DFT code, 4 runs (164 atoms): 440 to 937 s each on 16 vCPUs (AMD EPYC, Intel Xeon)."]}